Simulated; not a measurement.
{"formula": "TaMnB2", "space_group": "Pnma", "property": "magnetic ground state among collinear orders", "method": {"name": "r²SCAN", "program": "dft", "known_error": "On metals of V to Ni other than oxides and halides in our tests, it told rightly whether a magnet has a net moment or is an antiferromagnet in 82 of 96, made strong magnets' net moments 14% too large on average, and gave moments to 13 of 22 that have no magnetic order. Its competing phases and elements may have used any of our builds. Put on one zero, their energies agreed within 0.13 meV per atom in nine of ten, but about one magnetic run in fifty ended in another state."}, "notes": ["The moments are spins alone, and a site's is that within a sphere whose radius is about 0.4 of its atom's shortest bond.", "A label such as B2 counts that element's sites, in the structure's order.", "The values with spin–orbit coupling rest on a further run, with no atom moved and the spins started along c. All the others leave it out.", "Plain r²SCAN's moments in the antiferromagnetic metals that we tested were about right where the measured ones are large, but 1 to 2 μB too high where those are about 2 μB or less. Plain r²SCAN also gives moments, small or large, to many metals that have no magnetic order."], "caution": "Some of these results are doubtful; see the notes after them.", "structure": {"cell": {"a": 6.149, "b": 3.063, "c": 8.288}, "sites": [["Ta", "4c", 0.1362, 0.25, 0.1311], ["Mn", "4c", 0.4899, 0.25, 0.8919], ["B", "4c", 0.1616, 0.25, 0.8282], ["B", "4c", 0.2447, 0.25, 0.4224]], "relaxed_in": "r²SCAN", "starting_structure": "a calculated one from the Alexandria database"}, "values": {"magnetic_order": "antiferromagnetic", "kind_of_order_is_decided_in_this_method": true, "net_moment_μB_per_formula_unit": 0.0, "site_moments_μB": {"Ta": [0.04, -0.04], "Mn": [1.6, -1.6], "B2": [0.04, -0.04]}, "with_spin_orbit": {"sizes_of_spin_moments_μB": {"Mn": 1.6}}, "without_it_on_the_same_k_points": {"sizes_of_spin_moments_μB": {"Mn": 1.6}}, "list_of_orders": [{"order": "the ground state's order (spins opposed in none of the Mn–Mn pairs at 2.36 Å, all at 3.87 Å, half at 6.68 Å and none at 6.71 Å)", "energy_meV_per_magnetic_atom": -38}, {"order": "spins opposed in none of the Mn–Mn pairs at 2.36 Å, half at 3.87 Å, 3/4 at 6.68 Å and all at 6.71 Å", "energy_meV_per_magnetic_atom": -30}, {"order": "parallel spins", "energy_meV_per_magnetic_atom": 0}, {"order": "spins opposed in half of the Mn–Mn pairs at 2.36 Å, all at 3.87 Å, 3/4 at 6.68 Å and half at 6.71 Å", "energy_meV_per_magnetic_atom": 26}, {"order": "spins opposed in all of the Mn–Mn pairs at 2.36 Å, all at 3.87 Å, all at 6.68 Å and all at 6.71 Å", "energy_meV_per_magnetic_atom": 79}]}, "ground_state": {"method": "r²SCAN", "program": "dft", "energy_above_hull_meV_per_atom": 101}, "notes_on_the_results": {"notes": ["By their coarse meshes of k-points, the list's energies can be several meV off.", "Spins are parallel out to 3.06 Å, and opposed in all of the Mn–Mn pairs at 3.87 Å and in 2/3 at 4.94 Å. The spins form alternating (100) layers, 3.1 Å apart.", "This is the lowest state found from 18 collinear starts. The list's distances and energies, per Mn, are from rougher runs with fewer k-points, on the structure relaxed from parallel spins. With the two compared states relaxed and with the full k-points, this state lies 39 meV per Mn below parallel spins. The list leaves out further states, from +28 up."]}}